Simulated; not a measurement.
{"formula": "Cs2MgGeO4", "space_group": "Pc", "property": "electric field gradients and quadrupole couplings", "method": {"name": "r²SCAN", "program": "dft", "known_error": "In our tests on 74 crystals, 83 quadrupole couplings of various elements lay typically 10% from the measured ones, and within 25% four times in five, though small ones can be far off."}, "notes": ["The gradients are for atoms at rest. Vzz is the tensor's principal value of largest size. A coupling is the size of eQVzz/h, for the isotope's tabulated quadrupole moment Q (Stone, IAEA, INDC(NDS)-0833, 2021). A site's number counts its element's sites in the structure's order.", "The remaining notes are on the crystal's structure and ground state.", "The gap in r²SCAN is typically 20 to 30% too narrow, by our tests."], "caution": "Some of these results are doubtful; see the notes after them.", "structure": {"cell": {"a": 5.924, "b": 5.937, "c": 10.246, "beta": 125.32}, "sites": [["Cs", "2a", 0, 0.2224, 0], ["Cs", "2a", 0.2531, 0.277, 0.7535], ["Mg", "2a", 0.7472, 0.2711, 0.2516], ["Ge", "2a", 0.4967, 0.2287, 0.5014], ["O", "2a", 0.1414, 0.2508, 0.4173], ["O", "2a", 0.6172, 0.0368, 0.0916], ["O", "2a", 0.5484, 0.2545, 0.3496], ["O", "2a", 0.677, 0.439, 0.6471]], "relaxed_in": "r²SCAN", "starting_structure": "a guess, made by putting other elements into another crystal's structure, and relaxing or resizing it with learned potentials"}, "values": {"sites": {"Cs1": {"Vzz_1e21_V_per_m2": 2.25, "asymmetry": 0.5, "isotope": "133Cs", "quadrupole_coupling_size_MHz": 0.187, "highest_NQR_line_MHz": 0.039}, "Cs2": {"Vzz_1e21_V_per_m2": 2.22, "asymmetry": 0.87, "isotope": "133Cs", "quadrupole_coupling_size_MHz": 0.184, "highest_NQR_line_MHz": 0.036}, "Mg": {"Vzz_1e21_V_per_m2": -0.132, "asymmetry": 0.66, "Vzz_axis": "at 27° to its shortest bond (to O)", "isotope": "25Mg", "quadrupole_coupling_size_MHz": 0.636, "highest_NQR_line_MHz": 0.178}, "Ge": {"Vzz_1e21_V_per_m2": -0.32, "asymmetry": 0.68, "isotope": "73Ge", "quadrupole_coupling_size_MHz": 1.51, "highest_NQR_line_MHz": 0.241}, "O1": {"Vzz_1e21_V_per_m2": 8.38, "asymmetry": 0.04, "isotope": "17O", "quadrupole_coupling_size_MHz": 5.19, "highest_NQR_line_MHz": 1.56}, "O2": {"Vzz_1e21_V_per_m2": 8.32, "asymmetry": 0.03, "isotope": "17O", "quadrupole_coupling_size_MHz": 5.15, "highest_NQR_line_MHz": 1.54}, "O3": {"Vzz_1e21_V_per_m2": 8.43, "asymmetry": 0.03, "isotope": "17O", "quadrupole_coupling_size_MHz": 5.22, "highest_NQR_line_MHz": 1.56}, "O4": {"Vzz_1e21_V_per_m2": 8.46, "asymmetry": 0.06, "isotope": "17O", "quadrupole_coupling_size_MHz": 5.24, "highest_NQR_line_MHz": 1.57}}}, "ground_state": {"method": "r²SCAN", "program": "dft", "energy_above_hull_meV_per_atom": 0, "magnetic_order": "none"}, "notes_on_the_results": {"notes": ["Where the asymmetry is near 1, Vzz's sign and axis say little."]}, "run_times": {"this_property": ["r²SCAN single point with electric field gradients (16 atoms, 140 k-points): 19 s on 16 vCPUs (Intel Xeon)."]}}